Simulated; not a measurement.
{"formula": "NbPtSi", "space_group": "Pnma", "property": "optical response and colour of a metal", "method": {"name": "r²SCAN", "program": "dft", "known_error": "In our tests on 21 metals, its reflectance near 633 nm missed the measured one by 4 percentage points in the median, but by 19 to 28 in copper, TiN and AuAl₂, and in an earlier test by 38 in VN."}, "notes": ["The spectrum is that of independent particles, without local fields or spin–orbit coupling. The free electrons' damping isn't calculated, but taken as 0.1 eV. The transitions between bands are smeared by 0.1 eV, and their lifetimes, which would smooth peaks and dips, are left out.", "A reflectance is a flat surface's at normal incidence, and the colour is that of its mirror reflection in daylight. They and ε are means over polarisations. The film is free-standing and has that mean ε, and the sunlight is AM1.5G. The sphere is far smaller than the wavelength, and a value for a range is a mean over photon energy.", "The lowest plasmon is taken as the first energy at which ε₁ rises through zero with an ε₂ under 2, or under 5 if that zero is sharp. The strongest peak of energy loss can lie far higher. Over 8 eV ε₁ often grazes zero, so the plasmon can be many eV wide, and another zero could have counted. Its energy hasn't been tested against measurement."], "values": {"unscreened_plasma_energy_of_free_electrons_eV": 2.88, "least_unscreened_plasma_energy_over_polarisations_eV": 2.61, "polarisation_of_plasmon_and_onset": "along c", "lowest_plasmon_eV": 21.65, "interband_onset_eV": null, "reflectance_percent": {"450 nm": 47, "550 nm": 52, "633 nm": 51, "650 nm": 51}, "permittivity_at_633_nm": {"ε1": 7.9, "ε2": 21}, "interband_ε2": {"0.5 eV": 49, "0.75 eV": 26, "1 eV": 21, "1.25 eV": 23, "1.5 eV": 26, "2 eV": 21, "3 eV": 16, "5 eV": 11}, "colour_CIELAB": {"L*": 77, "a*": -2, "b*": 4, "C*": 4}, "sunlight_absorbed_by_an_opaque_piece_percent": 48, "daylight_through_a_10_nm_film_percent": 21, "width_of_hyperbolic_range_eV": 0.0, "absorption_of_a_small_sphere_in_water_um2_per_um3": {"400 to 700 nm": 12, "700 to 1350 nm": 4.2}, "mean_interband_ε2_from_800_to_2500_nm": 26}, "structure": {"cell": {"a": 6.465, "b": 3.819, "c": 7.383}, "sites": [["Nb", "4c", 0.0267, 0.25, 0.1639], ["Pt", "4c", 0.1514, 0.25, 0.5656], ["Si", "4c", 0.27, 0.25, 0.8737]], "relaxed_in": "r²SCAN", "starting_structure": "a measured one from the Crystallography Open Database"}, "ground_state": {"method": "r²SCAN", "program": "dft", "energy_above_hull_meV_per_atom": 0, "magnetic_order": "none"}, "notes_on_the_results": {"notes": ["The free electrons' plasma energy is 2.88 eV (2.6 along a, 3.0 along b and 3.1 along c). The plasmon is given for light polarised along c, where the crystal conducts best. That polarisation's ε₁ first rises through zero at 0.79 eV, but with an ε₂ of 31 that is too damped to count as a plasmon. The lowest zero that is sharp, or has little loss, is the plasmon at 21.65 eV.", "Up to 8 eV, the mean ε₂ of the transitions between bands has a local peak of 26 at 1.5 eV. For light polarised along c, the ε₂ of the transitions between bands is already over 1 at 0.3 eV, the lowest energy that is looked at, so no onset is given. A clear window, in which it stays under 1 just above the plasmon, is looked for only where the plasmon lies under 5 eV.", "The absorption of a small sphere of it in water has no strong, clear peak between 0.5 and 5 eV, but rises to 39 μm² per μm³ by 5 eV. The sphere's plasmon needs ε₁ near −3.5 and a small ε₂.", "From 5.89 eV to 6.47 eV, ε₁ is negative for one polarisation and positive for another, and that is the widest of several such stretches. But to count as hyperbolic it has to be larger in size than ε₂ in both, and no such range is 0.05 eV wide. Within that stretch it comes nearest at 6.01 eV, where ε is 1.2 + 10i along a, −1.3 + 12i along b and 0.45 + 10i along c."]}, "run_times": {"this_property": ["r²SCAN single point with independent-particle optics (12 atoms, 320 k-points, 96 empty bands): 23 min on 4 vCPUs (AMD EPYC)."]}}